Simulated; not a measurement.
{"formula": "KSr4(BO3)3", "space_group": "Ama2", "property": "dielectric response", "method": {"name": "r²SCAN perturbation theory, at 0 K", "program": "dft", "known_error": "In our tests against measurements, in r²SCAN, electronic permittivities of main-group and closed-shell compounds were typically 4% too high (65 crystals), and static ones under 20 were 4% off (85, mostly measured at room temperature)."}, "notes": ["The indices and the reflectance, at normal incidence, hold well below the gap and above the vibrations, and the polarisability is by Clausius and Mossotti's relation. A single permittivity is a mean over directions, and the single index and the reflectance follow from the mean electronic permittivity. The principal indices are listed lowest first, and the birefringence is their spread.", "Tensors have x along a and y in the plane of a and b, and a Born tensor is that of the atom at its site's listed position, with a row for each direction of the field. An element's sites are numbered in the structure's order.", "The listed frequencies are harmonic, at Γ and transverse, with each degenerate set given once. Stability away from Γ wasn't calculated.", "The static permittivity is for a cell that keeps its shape, so it leaves out any part from a piezoelectric strain.", "The remaining notes are on the crystal's structure and ground state.", "The gap in r²SCAN is typically 20 to 30% too narrow, by our tests."], "structure": {"cell": {"a": 11.033, "b": 11.971, "c": 6.89}, "sites": [["K", "4b", 0.25, 0.0832, 0.0024], ["Sr", "4a", 0, 0, 0.4566], ["Sr", "4b", 0.25, 0.3544, 0.2362], ["Sr", "8c", 0.0298, 0.2851, 0.6031], ["B", "4a", 0, 0, 0.8867], ["B", "4b", 0.25, 0.1246, 0.43], ["B", "4b", 0.25, 0.3296, 0.8153], ["O", "4a", 0, 0, 0.0858], ["O", "4b", 0.25, 0.0454, 0.5723], ["O", "4b", 0.25, 0.3541, 0.6206], ["O", "8c", 0.0257, 0.4022, 0.2865], ["O", "8c", 0.1419, 0.1659, 0.3501], ["O", "8c", 0.1419, 0.3132, 0.916]], "relaxed_in": "r²SCAN", "starting_structure": "a measured one from the Crystallography Open Database"}, "values": {"static_permittivity": 10.2, "electronic_permittivity": 2.93, "ionic_permittivity": 7.29, "refractive_index": 1.71, "principal_refractive_indices": [1.696, 1.706, 1.732], "birefringence": 0.036, "reflectance_below_the_gap": 0.069, "electronic_polarisability_Å3_per_formula_unit": 21.3, "static_permittivity_tensor": [[12.3, 0, 0], [0, 9.85, 0], [0, 0, 8.55]], "electronic_permittivity_tensor": [[2.91, 0, 0], [0, 2.88, 0], [0, 0, 3.0]], "born_charges_e": [{"site": "K", "mean": 1.2, "tensor": [[1.19, 0, 0], [0, 1.19, -0.01], [0, -0.01, 1.22]]}, {"site": "Sr1", "mean": 2.47, "tensor": [[2.43, 0.05, 0], [0.14, 2.36, 0], [0, 0, 2.61]]}, {"site": "Sr2", "mean": 2.48, "tensor": [[2.38, 0, 0], [0, 2.39, -0.27], [0, -0.29, 2.68]]}, {"site": "Sr3", "mean": 2.48, "tensor": [[2.5, 0.1, -0.02], [0.08, 2.47, 0.01], [0.01, 0.01, 2.47]]}, {"site": "B1", "mean": 1.9, "tensor": [[0.51, -0.67, 0], [-0.56, 2.51, 0], [0, 0, 2.68]]}, {"site": "B2", "mean": 1.95, "tensor": [[2.62, 0, 0], [0, 1.67, -1.22], [0, -1.08, 1.55]]}, {"site": "B3", "mean": 1.94, "tensor": [[2.63, 0, 0], [0, 0.55, -0.32], [0, -0.45, 2.65]]}, {"site": "O1", "mean": -1.83, "tensor": [[-1.08, 0.12, 0], [0.11, -1.78, 0], [0, 0, -2.63]]}, {"site": "O2", "mean": -1.82, "tensor": [[-1.57, 0, 0], [0, -2.08, 0.8], [0, 0.76, -1.81]]}, {"site": "O3", "mean": -1.83, "tensor": [[-1.74, 0, 0], [0, -1.18, 0.19], [0, 0.25, -2.57]]}, {"site": "O4", "mean": -1.89, "tensor": [[-1.35, 0.34, 0.12], [0.29, -2.31, -0.33], [0.11, -0.32, -2.0]]}, {"site": "O5", "mean": -1.91, "tensor": [[-2.41, 0.26, -0.31], [0.26, -1.72, 0.31], [-0.3, 0.26, -1.62]]}, {"site": "O6", "mean": -1.91, "tensor": [[-2.42, -0.19, 0.33], [-0.16, -1.27, 0.04], [0.33, 0.11, -2.03]]}], "infrared_active_frequencies_cm-1": [68, 69, 78, 81, 81, 94, 99, 110, 120, 124, 128, 135, 140, 141, 148, 149, 152, 152, 160, 160, 162, 174, 176, 179, 184, 191, 197, 198, 200, 203, 222, 224, 224, 224, 234, 238, 241, 242, 246, 267, 268, 272, 279, 283, 288, 294, 299, 300, 319, 567, 590, 590, 596, 607, 611, 619, 620, 625, 740, 740, 761, 762, 768, 774, 894, 896, 905, 908, 917, 1144, 1193, 1218, 1226, 1246, 1254, 1259, 1276, 1286], "permittivity_that_each_adds": [0.24, 0.02, 0.03, 0.01, 0.88, 0.01, 0.02, 0.17, 0.01, 0.0, 0.01, 0.04, 0.0, 0.72, 0.06, 0.03, 0.14, 0.16, 0.02, 0.07, 0.63, 0.08, 0.0, 0.12, 0.0, 0.01, 0.03, 0.01, 0.29, 0.32, 0.66, 0.03, 0.01, 0.07, 0.1, 0.4, 0.23, 0.13, 0.77, 0.0, 0.07, 0.05, 0.01, 0.05, 0.02, 0.05, 0.0, 0.0, 0.04, 0.0, 0.0, 0.01, 0.0, 0.0, 0.0, 0.0, 0.01, 0.0, 0.03, 0.01, 0.0, 0.0, 0.01, 0.0, 0.0, 0.0, 0.0, 0.0, 0.0, 0.07, 0.06, 0.0, 0.06, 0.13, 0.01, 0.01, 0.02, 0.0], "other_optical_frequencies_cm-1": [89, 108, 133, 140, 144, 156, 161, 196, 231, 245, 258, 278, 301, 339, 570, 600, 609, 916, 1153, 1257, 1262], "highest_polar_longitudinal_frequency_cm-1": 1341}, "ground_state": {"method": "r²SCAN", "program": "dft", "energy_above_hull_meV_per_atom": 0, "magnetic_order": "none"}, "notes_on_the_results": {"notes": ["Of the 7.29 that the ions add to the mean permittivity, 0.88 comes from the vibration at 81 cm⁻¹ (kinetic energy 81% Sr and 17% O), 0.77 from that at 246 cm⁻¹ (68% O, 21% Sr and 11% B) and 0.72 from that at 141 cm⁻¹ (65% O, 15% Sr and 14% K). The lowest vibration that adds 0.1 or more is at 68 cm⁻¹ (79% Sr and 19% O), and adds 0.24. The polar vibrations' mean frequency, weighted by what each adds and taken over inverse squares, is 140 cm⁻¹.", "The lowest optical vibration's kinetic energy is 79% Sr and 19% O, and the highest one's 74% B and 26% O."]}, "run_times": {"this_property": ["r²SCAN DFPT Γ-point phonons, permittivity and Born charges with their ground state (34 atoms, 24 k-points, further k-points of its own for the field's response): 2.6 min on 16 vCPUs (Intel Xeon)."]}}